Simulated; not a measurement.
{"formula": "Tl4VBr7", "space_group": "C2/m", "property": "band gap", "method": {"name": "HSE06, without phonons or spin–orbit coupling, but for the values that name the coupling", "program": "dft", "known_error": "In our tests on 44 magnetic insulators of 3d metals, HSE06 missed the measured gap, mostly an edge of absorption, by 0.7 eV on average, and was usually too wide."}, "notes": ["Whether the gap is direct is judged in the zone of the magnetic cell, which is twice as large as the crystal's primitive cell and folds its bands.", "HSE06 can hold up moments and open a false gap in a compound that is really a metal, as many with one d electron or a mixed valence are.", "That is with the moments along c, and is only an estimate, since a magnet's band edges may be other states in the two methods.", "The remaining notes are on the crystal's structure and ground state.", "r²SCAN+U+rVV10 can choose the wrong magnetic order, or give one to a crystal that really has none."], "structure": {"cell": {"a": 20.586, "b": 5.215, "c": 7.407, "beta": 104.77}, "sites": [["Tl", "4i", 0.3178, 0, 0.7633], ["Tl", "4i", 0.4232, 0, 0.3575], ["V", "2a", 0, 0, 0], ["Br", "2b", 0, 0.5, 0], ["Br", "4i", 0.0669, 0, 0.3372], ["Br", "4i", 0.1099, 0, 0.9062], ["Br", "4i", 0.2749, 0, 0.3109]], "relaxed_in": "r²SCAN+U+rVV10 (U = 1 eV on V)", "starting_structure": "a calculated one from the Alexandria database"}, "values": {"band_gap_eV": 1.61, "gap_type": "direct", "least_direct_gap_eV": 1.61, "band_gap_with_spin_orbit_eV": 1.6, "sizes_of_the_largest_moments_within_atomic_spheres_μB": {"V": 1.85}}, "ground_state": {"method": "r²SCAN+U+rVV10", "program": "dft", "energy_above_hull_meV_per_atom": 39, "band_gap_eV": 0.8, "band_gap_with_spin_orbit_eV": 0.78, "magnetic_order": "antiferromagnetic"}, "notes_on_the_results": {"notes": ["The gap with spin–orbit coupling is HSE06's, less the 0.01 eV that the coupling takes from the gap in r²SCAN+U+rVV10 on this structure."]}, "run_times": {"this_property": ["HSE06 single point with band energies (24 atoms, 12 k-points, bands at 7 k-points, spin-polarised): 1.9 min on 32 vCPUs (Intel Xeon)."]}}